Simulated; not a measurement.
{"step": "MoO(NH)Cl4* → MoO(HCl)NCl3*", "face": "β-Mo₂N(001)", "about": "Part of a network of reactions for the thermal atomic layer deposition of Mo2N on itself. The slab was cut from the crystal at rev-vdW-DF2's lattice (a = 4.244, c = 7.987 Å), and is 10.3 Å thick, with its lowest 67% of atoms held and Mo and N outermost. In rev-vdW-DF2 it had the lowest surface energy of 12 endings with the film's own formula, of 8 low-index faces that aren't polar, each in its smallest cell. In rev-vdW-DF2's tests of this slab with Cl, CO and an adatom, a finer k-mesh than the energies' moved an energy of adsorption by up to 0.03 eV (1.3%), a wider cell (where the site was the same) by 0.01 eV (0.4%), and more held layers by 0.01 eV (0.6%), where the percentages are of those energies' mean size. In rev-vdW-DF2 3.5% of the bulk crystal's phonon modes are imaginary, down to 125i cm⁻¹, so it may distort, though this slab didn't. By that functional's static energies this ending would take up more N wherever the film is stable, so a lone fragment here binds to a face that would probably be partly covered. Vibrations are taken on a rigid slab, so by the reduced mass the stretch of a bond to one of its N, other than H's, can be a quarter or more too low. The film is taken to be this form of the crystal, though it may grow in another, or be amorphous.", "method": "Plane-wave PAW DFT in our DFT code. rev-vdW-DF2 made the structures and vibrations, from starts that learned potentials proposed, and r²SCAN+rVV10, optB88-vdW and RPBE are single points on those structures. optB88-vdW is close kin to rev-vdW-DF2, so their agreement shows little, and RPBE has no dispersion, so it binds large fragments too weakly. A star marks what is adsorbed. Each fragment is alone in its cell on a clean face, where a film that grows is crowded and rough. Energies are electronic, with no zero-point energy unless they say so. The slab is Mo72N36, with its lowest 72 atoms held, in a cell of 1.08 nm² by 27.5 Å, with a dipole correction. Its k-mesh is 2×2 shifted for structures and 3×3 shifted for energies, which are extrapolated from a Gaussian smearing of 0.2 eV. Each energy had a search for lower electronic states. rev-vdW-DF2's also tested for a magnet, and the other methods have spin only where it found one. Wavenumbers are with the slab held still, so by the reduced mass the stretch of a bond to one of its atoms is too low, by up to about half where that atom is much the lighter. Reactants and products are each at their lowest found, and apart, from runs that aren't among those timed here. Atoms count as bonded within 1.22 times the sum of their covalent radii plus 0.1 Å, and hollows of different stacking aren't told apart.", "search": "The learned potential PET-MAD began 36 scans and 80 guesses with the bonds half made, and refined the lowest, which it also tried at 24 other places. Another learned potential climbed from 32 copies of the lowest tops. DFT tried 2 of the lowest paths, and a lower one may exist. Moves between sites and conformers are taken to be faster than the step. One calculator jumped between all these structures, which is the likely cause of any warning on its trajectory's energy.", "known_errors": ["Against 15 barriers of small molecules on Ru, Rh, Ir and NiAl, derived from measurements (three are those of functionals that match molecular beams, one of them RPBE), the mean absolute error was 0.41 eV (46% of the mean size) in rev-vdW-DF2, 0.50 (55%) in r²SCAN+rVV10, 0.35 (39%) in optB88-vdW and 0.16 (18%) in RPBE. On average rev-vdW-DF2 put the 7 from the gas 0.56 eV (77%) too low, the 5 splittings on the surface 0.29 eV (31%) too low and the 3 recombinations 0.28 eV (22%) too high. In rev-vdW-DF2, 29 differences between them of over 0.2 eV (0.87 on average) were 58% off, and 86% had the right sign. So rev-vdW-DF2 missed our pass mark (0.2 eV and 25%, with differences under 50% off and 85% right in sign). RPBE met it. Trends between faces are barely tested. No measured case had a halogen, a precursor or a large ligand, or was on Mo or a silicide.", "In all 26 whole reactions that were checked against tabulated enthalpies (of metal halides, carbonyls and RuO₄), all four methods put the way from the gaseous precursor to the film too far uphill, by a mean 1.6 to 1.9 eV a molecule (47% to 57% of the mean size). Their spread doesn't show this error, and how it's shared among the steps is unknown.", "A random 162 steps were searched again on PET-MAD alone, about three times as hard and from another seed. In rev-vdW-DF2 its top was over 0.1 eV lower (about 14% of a typical barrier) in 24, and that much higher in 11. Only 10 of the lower ones were converged saddles that lead to the products, and those were at most 0.5 eV lower.", "As a test of the program alone, VASP made r²SCAN+rVV10 single points on the same structures for 1099 steps of smaller fragments without spin. Its barriers differed from our DFT code's by a mean 0.004 eV (0.6% of their mean size), and by at most 0.03."], "outcome": "The top is a saddle that was converged on DFT's forces, with a negative curvature along its mode. DFT relaxations from its two sides gave the structures before and after it. Those could stop at 0.05 eV/Å, so either may be a shelf and no true minimum.", "top_above_the_reactants_eV": {"r²SCAN+rVV10": 1.51, "optB88-vdW": 1.47, "RPBE": 1.36}, "reaction_energy_eV": {"rev-vdW-DF2": 0.2, "r²SCAN+rVV10": 0.35, "optB88-vdW": 0.28, "RPBE": 0.05, "range": "0.30 eV, 136% of their mean size (0.15 eV without RPBE)", "signs": "agree"}, "rates": {"about": "By transition-state theory, at kT/h over the highest in free energy of the top and the two sides, with no tunnelling, diffusion or count of equivalent paths. Where two fragments meet, a constant is per site, and is to be multiplied by both coverages. The adsorbate's atoms vibrate harmonically on a rigid slab, with imaginary modes and those under 50 cm⁻¹ raised to that, which understates the entropy of what is loosely bound.", "°C": [200, 300, 400], "forward": {"rev-vdW-DF2_zero_point_change_to_the_top_eV": -0.12, "rev-vdW-DF2_prefactor_over_the_top_at_300_°C_per_s": "1.6e+13", "log10_rate_constant_per_s": {"rev-vdW-DF2": [-1.0, 1.5, 3.3], "r²SCAN+rVV10": [-1.6, 1.0, 2.9], "optB88-vdW": [-1.2, 1.3, 3.2], "RPBE": [0.0, 2.3, 4.0], "range": [1.6, 1.3, 1.1], "range_without_RPBE": [0.6, 0.5, 0.4]}}, "backward": {"rev-vdW-DF2_zero_point_change_to_the_top_eV": -0.02, "rev-vdW-DF2_prefactor_over_the_top_at_300_°C_per_s": "1.0e+12", "log10_rate_constant_per_s": {"rev-vdW-DF2": [-1.1, 1.2, 2.8], "r²SCAN+rVV10": [-0.1, 2.0, 3.5], "optB88-vdW": [-0.5, 1.7, 3.2], "RPBE": [-1.6, 0.7, 2.4], "range": [1.5, 1.3, 1.1], "range_without_RPBE": [1.0, 0.8, 0.7]}}}, "in_rev-vdW-DF2": {"apart": {"MoO(NH)Cl4*": "Mo to 3 Mo; Cl to 1 Mo (×3); N to 1 Mo; O to 4 Mo", "MoO(HCl)NCl3*": "Mo to 4 Mo; Cl to 1 Mo (×3); N to 5 Mo; O to 1 Mo"}, "along_the_path": {"before": {"eV_against_the_top_on_the_structures_mesh": -1.44, "parting_N6–H7_Å": 1.03, "forming_Cl3–H7_Å": 2.88, "bonded": "Mo to 3 Mo; Cl to 1 Mo (×3); N to 1 Mo; O to 4 Mo"}, "top": {"eV_against_the_top_on_the_structures_mesh": 0.0, "parting_N6–H7_Å": 1.91, "forming_Cl3–H7_Å": 1.34, "bonded": "Mo to 4 Mo; Cl to 1 Mo (×3); N to 1 Mo; O to 4 Mo"}, "after": {"eV_against_the_top_on_the_structures_mesh": -0.01, "parting_N6–H7_Å": 2.51, "forming_Cl3–H7_Å": 1.3, "bonded": "Mo to 4 Mo; Cl to 1 Mo (×3); N to 1 Mo; O to 4 Mo"}}, "at_the_top": {"bonds_to_the_slab_Å": {"Mo1–Mo(s)": [2.91, 2.92, 3.04, 3.41], "Cl2–Mo(s)": [2.49], "Cl4–Mo(s)": [2.46], "Cl5–Mo(s)": [2.43], "N6–Mo(s)": [2.02], "O8–Mo(s)": [2.05, 2.1, 2.13, 2.42]}, "own_bonds_Å": {"Mo1–Cl2": 2.62, "Mo1–Cl3": 2.73, "Mo1–Cl4": 2.55, "Mo1–Cl5": 2.45, "Mo1–N6": 1.78, "Cl3–H7": 1.34, "Mo1–O8": 2.08}, "bader_charge_e": -2.25, "bader_charges_e": {"Mo1": 1.57, "Cl2": -0.6, "Cl3": -0.33, "Cl4": -0.56, "Cl5": -0.55, "N6": -1.0, "H7": 0.36, "O8": -1.15}, "work_function_eV": {"clean": 4.15, "with_it": 4.45}, "d_band_centre_of_the_bonded_atoms_when_clean_eV": -0.33, "largest_move_of_a_slab_atom_Å": 0.57, "wavenumbers_cm-1": "69i 57 64 92 101 112 138 142 160 174 211 235 250 255 281 289 311 371 436 477 529 587 735 2268", "structure_Å": "Mo1 0.00 0.00 1.84; Cl2 -1.84 -1.80 2.31; Cl3 0.54 0.36 4.49; Cl4 -1.89 1.64 2.33; Cl5 1.60 -1.83 2.18; N6 1.21 1.31 1.78; H7 1.20 1.20 3.69; O8 -0.69 0.34 -0.09; Mo(s) 1.40 1.54 -0.22; Mo(s) -1.70 -1.54 -0.16; Mo(s) -2.13 1.81 -0.11; Mo(s) 1.32 -1.57 -0.22; Mo(s) -0.10 -0.03 -2.07"}}, "run_times": ["a search for a fragment's poses with the learned potential PET-MAD (116 atoms): 1,591 s on 16 vCPUs (Intel Xeon).", "a search for a step's saddles with the learned potential PET-MAD (116 atoms): 5,606 s on 16 vCPUs (Intel Xeon).", "rev-vdW-DF2 search for a saddle and its ends in our DFT code, with the learned potential PET-MAD choosing the steps, 2 runs (116 atoms): 238 to 2,528 s each on 16 vCPUs (AMD EPYC).", "rev-vdW-DF2 relaxation of a slab in our DFT code (108 atoms): 56 s on 16 vCPUs (AMD EPYC).", "rev-vdW-DF2 single point on a slab in our DFT code, with a search for lower electronic states, 3 runs (108 to 116 atoms): 31 to 1,487 s each on 16 vCPUs (AMD EPYC, Intel Xeon).", "r²SCAN+rVV10 single point on a slab in our DFT code, with a search for lower electronic states, 2 runs (108 to 116 atoms): 221 to 227 s each on 16 vCPUs (AMD EPYC).", "optB88-vdW single point on a slab in our DFT code, with a search for lower electronic states, 2 runs (108 to 116 atoms): 66 to 95 s each on 16 vCPUs (AMD EPYC, Intel Xeon).", "RPBE single point on a slab in our DFT code, with a search for lower electronic states, 2 runs (108 to 116 atoms): 122 to 124 s each on 16 vCPUs (Intel Xeon).", "searches for saddles and their ends with a learned potential, and not DFT (116 atoms): 37 s on one shared H100.", "rev-vdW-DF2 force constants of an adsorbate by finite differences in our DFT code, 2 runs (116 atoms): 509 to 532 s each on 16 vCPUs (AMD EPYC)."]}